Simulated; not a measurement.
{"formula": "CsPbBr3", "space_group": "Pnma", "property": "relaxed structure and ground state", "method": {"name": "B3LYP", "program": "dft", "in_general": "The crystal is relaxed with density functional theory in a plane-wave PAW code, using B3LYP, a hybrid functional that was fitted to molecules, with a fifth of exact exchange, with spin. DFT starts from a learned potential's guess (PET-MAD or PET-OMat) where that lies near the starting structure, and from the starting structure too where the guess goes far. A few collinear magnetic orders are tried wherever a moment survives, and the relaxation keeps the starting symmetry unless such an order lowers it. All this is at 0 K, for perfectly ordered crystals, without zero-point energy, spin–orbit coupling, a Hubbard U or long-range dispersion forces. Here r²SCAN relaxes each crystal first and searches its magnetic orders. B3LYP then relaxes it again on a coarser k-mesh, and its energy is corrected to the usual mesh by the change that r²SCAN shows between the two. In HSE06, where we tested it, that leaves an error of about 2 meV per atom in an insulator, and up to 20 in a metal. Where both functionals give a crystal no moments and a gap of over 0.15 eV, and r²SCAN shows that the coarser mesh displaces its structure, that is corrected in the same way.", "caveats": ["Spin–orbit coupling, which is left out, may narrow this gap. In our tests on 186 insulators with lead, pooled over methods from PBE and r²SCAN to hybrids and G₀W₀, it took 0.3 eV off the gap in the median, and up to 1.4."]}, "structure": {"cell": {"a": 8.621, "b": 11.997, "c": 8.382}, "sites": [["Cs", "4c", 0.0562, 0.25, 0.4844], ["Pb", "4a", 0, 0, 0], ["Br", "4c", 0.4834, 0.25, 0.5769], ["Br", "8d", 0.2084, 0.5399, 0.7062]], "relaxed_in": "B3LYP", "starting_structure": "a measured one from the Crystallography Open Database", "before_relaxation": {"space_group": "Pnma", "cell": {"a": 8.244, "b": 11.735, "c": 8.198}, "sites": [["Cs", "4c", 0.031, 0.25, 0.493], ["Pb", "4a", 0, 0, 0], ["Br", "4c", 0.4963, 0.25, 0.5455], ["Br", "8d", 0.2065, 0.5239, 0.7061]]}}, "values": {"volume_Å3_per_atom": 43.35, "density_g_per_cm3": 4.44, "formation_energy_eV_per_atom": -1.502, "band_gap_eV": 3.3, "least_direct_gap_eV": 3.3, "magnetic_order": "none"}, "measured": ["Measured at an unlisted temperature: a = 8.244 Å, b = 11.735 Å and c = 8.198 Å (Stoumpos et al., Crystal Growth & Design, 2013; COD 4510745). The relaxed volume is 9.3% larger. In the measured cell, the relaxed fractional coordinates put every atom within 0.28 Å of its measured place."], "notes_on_the_results": {"notes": ["Relaxed CsPbBr₃: space group Pnma, 20 atoms in the primitive cell, 43.35 Å³ per atom, 4.44 g/cm³", "Neighbours: Cs has 8 Br at 3.73 to 4.16 Å [1 more Br at 4.75 Å]. Pb has 6 Br (2 at 3.07 and 4 at 3.09 Å) [PbBr₆ octahedron]. Br1 has 2 Pb at 3.07 Å (155° apart) and 2 Cs at 3.73 and 3.76 Å. Br2 has 2 Pb at 3.09 Å (154° apart) and 3 Cs (1 at 3.76, 1 at 3.99 and 1 at 4.16 Å).", "DFT ends in this structure both from the starting structure and from a learned potential's guess.", "Formation energy: −1.502 eV per atom, from bcc Cs (space group Im-3m), fcc Pb (space group Fm-3m) and solid Br₂ (space group Cmce).", "Magnetism: no moments.", "r²SCAN had relaxed the crystal to 40.55 Å³ per atom.", "Band gap (B3LYP): 3.30 eV, direct, at Γ. Spin–orbit coupling, which is left out, may narrow this gap. In our tests on 186 insulators with lead, pooled over methods from PBE and r²SCAN to hybrids and G₀W₀, it took 0.3 eV off the gap in the median, and up to 1.4. On this structure r²SCAN's gap is 2.60 eV, and direct."]}, "run_times": {"this_calculation": ["r²SCAN single point, 3 runs (20 atoms): from 6 s (8 k-points) to 44 s (18 k-points, spin-polarised) on 4 vCPUs (AMD EPYC), summing to 92 s.", "r²SCAN single point (20 atoms, 54 k-points): 7 s on 16 vCPUs (AMD EPYC).", "r²SCAN relaxation, 2 runs (20 atoms): 37 s (18 k-points, 8 steps) and 43 s (72 k-points, 3 steps) on 16 vCPUs.", "r²SCAN relaxation (20 atoms, 8 k-points, 7 steps): 66 s on 4 vCPUs (AMD EPYC).", "B3LYP relaxation (20 atoms, 8 k-points, 6 steps): 20 min on 16 vCPUs (Intel Xeon).", "r²SCAN single point with band energies (20 atoms, 18 k-points, bands at 47 k-points): 15 s on 16 vCPUs (AMD EPYC).", "r²SCAN single point with band energies (20 atoms, 18 k-points, bands at 4 k-points): 14 s on 4 vCPUs (AMD EPYC).", "B3LYP single point with band energies (20 atoms, 12 k-points, bands at 1 k-point): 2.2 min on 32 vCPUs (Intel Xeon).", "Together these used 7.2 vCPU-hours."]}}